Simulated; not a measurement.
{"material": "amorphous Mg₀.₉P₀.₁O₁.₁₅ on Si", "family": "amorphous insulators on silicon, germanium and other cubic channels", "design": {"channel": "Si", "host": "Mg", "guest": "P", "share": 0.1, "nitrogen": 0}, "what": "one cell of amorphous Mg₀.₉P₀.₁O₁.₁₅", "formula": "Mg54O69P6", "method": "Quenched from the melt with the learned potential PET-MAD, which also gave the vibrations, and relaxed with its cell in r²SCAN (our DFT code). The gap with vibrations is from one snapshot, so its difference from the gap at rest is noisy. A gap is at Γ. It passes over one filled level for every 20 anions, and up to as many empty ones that are spread over fewer than ten atoms. The optical permittivity is from r²SCAN in VASP.", "check_against_measurements": {"summary": "This method failed its check, against internal photoemission from one group on 12 channels and photoemission from seven groups on silicon. Between channels, a change in the insulator's conduction edge over the channel's valence edge was 0.68 eV off (root mean square), where 0.5 was allowed and predicting no change gives 0.70. A change of insulator was 0.69 eV off for electrons, against 0.64, and 0.87 for holes, against 0.92. Without silica, both were about twice as far off as predicting no change. Against internal photoemission, the conduction edges of insulators other than silica lay 0.5 eV too low on silicon, on average, and 0.5 eV too high on germanium. Barriers for holes were 0.7 eV too high on average, and Al₂O₃'s and HfO₂'s on silicon 0.9 to 2.3 eV too high. Nine of the alloy channels weren't compared, SiGe among them. The channel's gap, which the barrier for electrons subtracts, is unchecked, as are the density, the permittivity and the bonds.", "properties": {}}, "caveats": ["By our own rule, a cell is partly crystallised if its cations' strongest Bragg peak is over half a perfect crystal's. Glassy ones have 0.15 to 0.4 of it, and some lie between.", "The hybrid's gaps of these glasses can miss those of real films by about 2 eV either way. Silica's is 9.9 eV against a measured 8.9 (Afanas'ev and Stesmans, 2000)."], "quench_ps": 14.4, "partly_crystallised": false, "density_g_cm3": 2.774, "optical_permittivity_zz": 2.688, "gap_ev": {"r2scan": 3.706, "hse06": 4.71, "dielectric_dependent_pbe0": 6.604, "dielectric_dependent_pbe0_with_vibrations": 6.142}, "cations": {"Mg": {"anions_around": 4.352, "median_bond_angstrom": 1.992}, "P": {"anions_around": 4.0, "median_bond_angstrom": 1.541}}, "largest_force_left_ev_angstrom": 0.04, "structure_from_learned_potential": {"lattice_angstrom": [[11.617, 0.0, 0.0], [0.0, 11.617, 0.0], [0.0, 0.0, 11.617]], "sites_fractional": [["O", 0.3469, 0.8474, 0.0784], ["O", 0.2858, 0.7952, 0.6329], ["O", 0.4213, 0.0465, 0.0932], ["Mg", 0.7526, 0.8738, 0.8868], ["O", 0.3599, 0.4673, 0.9932], ["Mg", 0.0468, 0.4058, 0.2113], ["O", 0.9849, 0.1442, 0.8706], ["O", 0.5158, 0.4974, 0.4304], ["Mg", 0.393, 0.6766, 0.0374], ["O", 0.4825, 0.6501, 0.6751], ["O", 0.196, 0.8768, 0.4558], ["O", 0.4274, 0.9817, 0.4901], ["O", 0.1707, 0.5231, 0.1885], ["O", 0.0959, 0.2826, 0.3057], ["Mg", 0.0374, 0.27, 0.7715], ["O", 0.8124, 0.105, 0.6674], ["O", 0.3011, 0.2621, 0.1181], ["Mg", 0.3662, 0.4513, 0.1847], ["O", 0.7873, 0.7589, 0.0136], ["Mg", 0.5549, 0.5578, 0.2653], ["Mg", 0.5565, 0.9194, 0.401], ["Mg", 0.2448, 0.1, 0.0946], ["O", 0.5307, 0.5886, 0.9564], ["Mg", 0.0587, 0.0208, 0.9536], ["Mg", 0.699, 0.0995, 0.0444], ["Mg", 0.5965, 0.5226, 0.6946], ["Mg", 0.5096, 0.6412, 0.5142], ["Mg", 0.3587, 0.9542, 0.6405], ["Mg", 0.4029, 0.38, 0.4596], ["O", 0.2259, 0.0204, 0.9433], ["O", 0.7006, 0.3616, 0.3381], ["Mg", 0.7385, 0.0681, 0.2888], ["Mg", 0.9527, 0.4824, 0.9439], ["Mg", 0.2109, 0.3467, 0.9971], ["O", 0.8361, 0.2102, 0.2595], ["Mg", 0.2285, 0.1979, 0.5753], ["O", 0.1978, 0.2959, 0.839], ["Mg", 0.5403, 0.7816, 0.7574], ["Mg", 0.2648, 0.2608, 0.307], ["Mg", 0.9543, 0.7424, 0.0005], ["O", 0.1029, 0.3101, 0.6149], ["O", 0.0283, 0.8822, 0.052], ["O", 0.9881, 0.6286, 0.137], ["Mg", 0.7546, 0.3782, 0.896], ["O", 0.2089, 0.0076, 0.2275], ["Mg", 0.3306, 0.8922, 0.9012], ["Mg", 0.4922, 0.1339, 0.5036], ["O", 0.9079, 0.5897, 0.6354], ["Mg", 0.6717, 0.4581, 0.476], ["Mg", 0.0469, 0.3495, 0.4589], ["Mg", 0.8214, 0.1214, 0.8422], ["P", 0.8526, 0.9766, 0.6581], ["O", 0.2992, 0.422, 0.3401], ["O", 0.3253, 0.7226, 0.8822], ["Mg", 0.7043, 0.7224, 0.3924], ["Mg", 0.2057, 0.5524, 0.3649], ["Mg", 0.4621, 0.2159, 0.0439], ["O", 0.7886, 0.4871, 0.0269], ["Mg", 0.9553, 0.2331, 0.0178], ["Mg", 0.8264, 0.4553, 0.6887], ["O", 0.8801, 0.9369, 0.7819], ["O", 0.9125, 0.3784, 0.8133], ["O", 0.6898, 0.372, 0.6157], ["O", 0.5325, 0.7528, 0.4004], ["P", 0.1188, 0.6413, 0.162], ["Mg", 0.2741, 0.1418, 0.8329], ["O", 0.8588, 0.7393, 0.4533], ["O", 0.1878, 0.1189, 0.4318], ["O", 0.4518, 0.921, 0.7824], ["P", 0.4803, 0.4677, 0.9291], ["Mg", 0.8585, 0.9006, 0.4307], ["Mg", 0.2262, 0.3967, 0.7036], ["Mg", 0.0775, 0.9982, 0.4695], ["O", 0.1803, 0.6895, 0.0554], ["O", 0.1997, 0.5566, 0.7473], ["O", 0.4357, 0.1825, 0.8742], ["P", 0.8282, 0.323, 0.3257], ["Mg", 0.3918, 0.7429, 0.3136], ["O", 0.6763, 0.6125, 0.5466], ["O", 0.8815, 0.4211, 0.251], ["Mg", 0.6651, 0.3525, 0.1071], ["O", 0.0396, 0.1141, 0.1045], ["Mg", 0.5423, 0.066, 0.8034], ["O", 0.6998, 0.6503, 0.2402], ["O", 0.0552, 0.5083, 0.4068], ["Mg", 0.9428, 0.9806, 0.1621], ["P", 0.2157, 0.7662, 0.5244], ["O", 0.1469, 0.7271, 0.2575], ["O", 0.7844, 0.2344, 0.9785], ["Mg", 0.7089, 0.6282, 0.9215], ["O", 0.1045, 0.7077, 0.5626], ["Mg", 0.7838, 0.7138, 0.6295], ["O", 0.7151, 0.5095, 0.8043], ["O", 0.5618, 0.37, 0.9674], ["Mg", 0.5598, 0.2574, 0.2957], ["O", 0.4079, 0.6245, 0.1984], ["O", 0.0472, 0.3784, 0.0401], ["Mg", 0.4618, 0.2806, 0.7326], ["P", 0.4432, 0.9246, 0.1345], ["O", 0.6832, 0.0291, 0.8905], ["O", 0.9674, 0.9957, 0.3343], ["O", 0.6039, 0.1931, 0.144], ["O", 0.9576, 0.9691, 0.5775], ["O", 0.5556, 0.1599, 0.6586], ["O", 0.4615, 0.4473, 0.7985], ["O", 0.4257, 0.9119, 0.2675], ["O", 0.5287, 0.4064, 0.1961], ["Mg", 0.0742, 0.1213, 0.276], ["Mg", 0.1752, 0.8658, 0.1415], ["O", 0.7615, 0.9001, 0.6003], ["Mg", 0.9705, 0.6259, 0.4816], ["Mg", 0.3022, 0.0045, 0.3719], ["O", 0.781, 0.99, 0.1379], ["Mg", 0.183, 0.6318, 0.8999], ["O", 0.8786, 0.3168, 0.4475], ["O", 0.6963, 0.7502, 0.7896], ["O", 0.2899, 0.6826, 0.4479], ["Mg", 0.3308, 0.6571, 0.7281], ["O", 0.3498, 0.3252, 0.6109], ["O", 0.5573, 0.8726, 0.0993], ["Mg", 0.0455, 0.6183, 0.7147], ["O", 0.2622, 0.0788, 0.6821], ["Mg", 0.8241, 0.5658, 0.1707], ["Mg", 0.7123, 0.8286, 0.1613], ["O", 0.4167, 0.2246, 0.3834], ["O", 0.0145, 0.6333, 0.884], ["Mg", 0.7014, 0.2048, 0.5749], ["O", 0.7122, 0.8986, 0.3374], ["O", 0.6411, 0.1331, 0.4178]]}, "structure_after_r2scan": {"lattice_angstrom": [[11.966, 0.145, 0.075], [0.145, 11.303, -0.255], [0.075, -0.255, 11.524]], "sites_fractional": [["O", 0.3462, 0.8496, 0.0667], ["O", 0.2894, 0.7952, 0.6217], ["O", 0.4097, 0.0543, 0.1054], ["Mg", 0.7535, 0.888, 0.8759], ["O", 0.3764, 0.4689, 0.9812], ["Mg", 0.059, 0.3863, 0.1954], ["O", 0.9733, 0.1482, 0.8785], ["O", 0.5311, 0.4482, 0.5141], ["Mg", 0.3598, 0.6602, 0.023], ["O", 0.4873, 0.6428, 0.6716], ["O", 0.2147, 0.8801, 0.4379], ["O", 0.4384, 0.9676, 0.4902], ["O", 0.1342, 0.5354, 0.2337], ["O", 0.094, 0.296, 0.3252], ["Mg", 0.0358, 0.2717, 0.7894], ["O", 0.8069, 0.0854, 0.6637], ["O", 0.3, 0.2888, 0.1189], ["Mg", 0.367, 0.4419, 0.2051], ["O", 0.7935, 0.7882, 0.0043], ["Mg", 0.5427, 0.5941, 0.226], ["Mg", 0.5413, 0.8835, 0.3834], ["Mg", 0.248, 0.1251, 0.102], ["O", 0.5191, 0.6132, 0.9332], ["Mg", 0.057, 0.0353, 0.9605], ["Mg", 0.7009, 0.1103, 0.0565], ["Mg", 0.5919, 0.4855, 0.6823], ["Mg", 0.5232, 0.6219, 0.5092], ["Mg", 0.3788, 0.9407, 0.6452], ["Mg", 0.3999, 0.3649, 0.4805], ["O", 0.2203, 0.0305, 0.9573], ["O", 0.7149, 0.3613, 0.3084], ["Mg", 0.7501, 0.0613, 0.3216], ["Mg", 0.9632, 0.5001, 0.9418], ["Mg", 0.2217, 0.3801, 0.9909], ["O", 0.8679, 0.203, 0.3143], ["Mg", 0.216, 0.1759, 0.5989], ["O", 0.199, 0.2999, 0.8416], ["Mg", 0.5301, 0.7499, 0.7969], ["Mg", 0.2539, 0.2519, 0.3388], ["Mg", 0.953, 0.7582, 0.9836], ["O", 0.0905, 0.2921, 0.6318], ["O", 0.0342, 0.8919, 0.0465], ["O", 0.9991, 0.6512, 0.1176], ["Mg", 0.7559, 0.4015, 0.9132], ["O", 0.2067, 0.0385, 0.2327], ["Mg", 0.3237, 0.8975, 0.8954], ["Mg", 0.4988, 0.1223, 0.5055], ["O", 0.8915, 0.5973, 0.631], ["Mg", 0.6907, 0.438, 0.4742], ["Mg", 0.0388, 0.344, 0.4846], ["Mg", 0.8173, 0.1343, 0.8406], ["P", 0.8827, 0.9692, 0.6558], ["O", 0.3027, 0.4168, 0.361], ["O", 0.3069, 0.7264, 0.87], ["Mg", 0.7033, 0.7025, 0.364], ["Mg", 0.1871, 0.5294, 0.3956], ["Mg", 0.4562, 0.2167, 0.0513], ["O", 0.8141, 0.5288, 0.0165], ["Mg", 0.944, 0.2519, 0.0228], ["Mg", 0.8305, 0.457, 0.6995], ["O", 0.8861, 0.9281, 0.7813], ["O", 0.9084, 0.3804, 0.8244], ["O", 0.7216, 0.3588, 0.6164], ["O", 0.5149, 0.7115, 0.3703], ["P", 0.1229, 0.6375, 0.1505], ["Mg", 0.2751, 0.1443, 0.8458], ["O", 0.8708, 0.6814, 0.3462], ["O", 0.1807, 0.1202, 0.4443], ["O", 0.4581, 0.9104, 0.7949], ["P", 0.4925, 0.4783, 0.922], ["Mg", 0.8719, 0.8502, 0.3991], ["Mg", 0.2119, 0.3925, 0.6995], ["Mg", 0.0804, 0.9856, 0.4656], ["O", 0.1909, 0.6018, 0.0376], ["O", 0.1987, 0.5606, 0.7226], ["O", 0.4323, 0.1812, 0.8851], ["P", 0.8421, 0.3352, 0.3162], ["Mg", 0.353, 0.733, 0.3039], ["O", 0.6921, 0.6176, 0.5093], ["O", 0.8951, 0.4024, 0.2163], ["Mg", 0.655, 0.3569, 0.1288], ["O", 0.0187, 0.13, 0.1168], ["Mg", 0.5431, 0.0603, 0.8134], ["O", 0.6872, 0.6624, 0.1985], ["O", 0.0688, 0.5111, 0.5007], ["Mg", 0.9355, 0.9847, 0.1603], ["P", 0.2132, 0.7738, 0.5168], ["O", 0.1732, 0.7474, 0.2091], ["O", 0.7786, 0.2551, 0.0017], ["Mg", 0.7257, 0.6441, 0.9193], ["O", 0.0949, 0.7507, 0.5554], ["Mg", 0.7663, 0.7097, 0.6438], ["O", 0.7065, 0.517, 0.7996], ["O", 0.583, 0.4038, 0.9806], ["Mg", 0.5552, 0.2551, 0.3065], ["O", 0.3875, 0.6171, 0.1821], ["O", 0.0568, 0.3839, 0.0291], ["Mg", 0.4435, 0.2672, 0.7378], ["P", 0.4352, 0.926, 0.1324], ["O", 0.6868, 0.0459, 0.8954], ["O", 0.9675, 0.9759, 0.3356], ["O", 0.59, 0.2003, 0.1456], ["O", 0.9961, 0.9997, 0.6074], ["O", 0.5522, 0.1524, 0.6658], ["O", 0.4808, 0.4298, 0.7957], ["O", 0.4126, 0.9038, 0.2641], ["O", 0.5262, 0.4203, 0.2276], ["Mg", 0.0586, 0.1304, 0.2859], ["Mg", 0.1766, 0.8981, 0.1326], ["O", 0.8308, 0.8704, 0.5748], ["Mg", 0.9199, 0.5748, 0.4639], ["Mg", 0.3093, 0.0157, 0.3758], ["O", 0.7759, 0.0021, 0.1585], ["Mg", 0.1673, 0.6435, 0.8726], ["O", 0.8766, 0.3977, 0.4331], ["O", 0.6885, 0.7617, 0.7888], ["O", 0.27, 0.6705, 0.4415], ["Mg", 0.3316, 0.6548, 0.7111], ["O", 0.333, 0.3045, 0.6188], ["O", 0.5525, 0.8841, 0.1], ["Mg", 0.0509, 0.6121, 0.6565], ["O", 0.2776, 0.0633, 0.6989], ["Mg", 0.8419, 0.5958, 0.1755], ["Mg", 0.7065, 0.8374, 0.15], ["O", 0.411, 0.2028, 0.3856], ["O", 0.0101, 0.6451, 0.8634], ["Mg", 0.6961, 0.1926, 0.5892], ["O", 0.7064, 0.8825, 0.3488], ["O", 0.6429, 0.1507, 0.4252]]}, "run_times": ["r²SCAN and HSE06 on the channel's crystal in our DFT code (8 atoms): 26 s on 16 vCPUs (Intel Xeon).", "melt, quench and vibrations of the glass with PET-MAD, 6 runs (129 atoms): 1,423 to 2,950 s each on 4 vCPUs (AMD EPYC, Intel Xeon).", "r²SCAN relaxation of the glass in our DFT code, 6 runs (129 atoms): 160 to 413 s each on 16 vCPUs (Intel Xeon).", "levels of the glass in our DFT code, once with HSE06 and twice with dielectric-dependent PBE0, 6 runs (129 atoms): 601 to 779 s each on 16 vCPUs (Intel Xeon).", "melt and quench of the insulator on the channel with PET-MAD, 10 runs (243 atoms): 564 to 1,978 s each on 16 vCPUs (AMD EPYC, Intel Xeon).", "r²SCAN relaxation of the stack in our DFT code, 10 runs (243 atoms): 98 to 463 s each on 16 vCPUs (AMD EPYC, Intel Xeon)."]}